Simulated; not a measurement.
{"formula": "NaInSi2O6", "space_group": "C2/c", "property": "dielectric response", "method": {"name": "r²SCAN perturbation theory, at 0 K", "program": "dft", "known_error": "In our tests against measurements, in r²SCAN, electronic permittivities of main-group and closed-shell compounds were typically 4% too high (65 crystals), and static ones under 20 were 4% off (85, mostly measured at room temperature)."}, "notes": ["The indices and the reflectance, at normal incidence, hold well below the gap and above the vibrations, and the polarisability is by Clausius and Mossotti's relation. A single permittivity is a mean over directions, and the single index and the reflectance follow from the mean electronic permittivity. The principal indices are listed lowest first, and the birefringence is their spread.", "Tensors have x along a and y in the plane of a and b, and a Born tensor is that of the atom at its site's listed position, with a row for each direction of the field. An element's sites are numbered in the structure's order.", "The listed frequencies are harmonic, at Γ and transverse, with each degenerate set given once. Stability away from Γ wasn't calculated.", "The remaining notes are on the crystal's structure and ground state.", "The gap in r²SCAN is typically 20 to 30% too narrow, by our tests."], "values": {"static_permittivity": 7.31, "electronic_permittivity": 2.87, "ionic_permittivity": 4.45, "refractive_index": 1.69, "principal_refractive_indices": [1.691, 1.693, 1.696], "birefringence": 0.005, "reflectance_below_the_gap": 0.066, "electronic_polarisability_Å3_per_formula_unit": 10.7, "static_permittivity_tensor": [[7.88, 0, -0.46], [0, 7.32, 0], [-0.46, 0, 6.74]], "electronic_permittivity_tensor": [[2.87, 0, 0.01], [0, 2.87, 0], [0.01, 0, 2.87]], "born_charges_e": [{"site": "Na", "mean": 1.11, "tensor": [[1.11, 0, 0.01], [0, 1.12, 0], [0.02, 0, 1.11]]}, {"site": "In", "mean": 3.28, "tensor": [[3.37, 0, 0.03], [0, 3.32, 0], [0, 0, 3.16]]}, {"site": "Si", "mean": 3.31, "tensor": [[3.19, -0.5, 0.01], [-0.22, 3.28, -0.21], [0.04, -0.03, 3.46]]}, {"site": "O1", "mean": -1.87, "tensor": [[-2.24, 0.33, -0.28], [0.27, -1.5, -0.14], [-0.29, -0.16, -1.87]]}, {"site": "O2", "mean": -1.8, "tensor": [[-1.71, 0.73, -0.05], [0.62, -2.34, 0.15], [-0.02, 0.09, -1.36]]}, {"site": "O3", "mean": -1.84, "tensor": [[-1.49, -0.25, 0.3], [-0.21, -1.66, 0.72], [0.26, 0.77, -2.36]]}], "infrared_active_frequencies_cm-1": [105, 132, 148, 183, 204, 207, 254, 267, 270, 312, 360, 363, 376, 392, 453, 457, 491, 520, 543, 619, 726, 855, 891, 935, 1009, 1040, 1045], "permittivity_that_each_adds": [0.58, 0.02, 0.39, 0.42, 0.25, 0.14, 0.05, 0.18, 0.53, 0.0, 0.09, 0.14, 0.01, 0.02, 0.09, 0.59, 0.1, 0.01, 0.06, 0.07, 0.0, 0.02, 0.23, 0.21, 0.03, 0.17, 0.05], "other_optical_frequencies_cm-1": [92, 115, 122, 137, 147, 165, 190, 196, 219, 223, 288, 302, 314, 341, 359, 365, 378, 446, 489, 526, 528, 544, 654, 740, 868, 937, 968, 1014, 1021, 1038], "highest_polar_longitudinal_frequency_cm-1": 1152}, "measured": ["Measured: refractive index 1.693 (at 589 nm, petrographic microscope)."], "structure": {"cell": {"a": 9.934, "b": 9.136, "c": 5.382, "beta": 107.46}, "sites": [["Na", "4e", 0, 0.198, 0.25], ["In", "4e", 0, 0.605, 0.25], ["Si", "8f", 0.208, 0.0864, 0.7497], ["O", "8f", 0.1198, 0.4196, 0.1538], ["O", "8f", 0.1425, 0.2455, 0.6792], ["O", "8f", 0.1509, 0.011, 0.9783]], "relaxed_in": "r²SCAN", "starting_structure": "a calculated one from the Materials Project"}, "ground_state": {"method": "r²SCAN", "program": "dft", "energy_above_hull_meV_per_atom": 0, "magnetic_order": "none"}, "notes_on_the_results": {"notes": ["Of the 4.45 that the ions add to the mean permittivity, 0.59 comes from the vibration at 457 cm⁻¹ (kinetic energy 75% O and 21% Si), 0.58 from that at 105 cm⁻¹ (76% Na and 14% O) and 0.53 from that at 270 cm⁻¹ (50% O and 37% Na). The polar vibrations' mean frequency, weighted by what each adds and taken over inverse squares, is 201 cm⁻¹.", "The lowest optical vibration's kinetic energy is 81% Na, and the highest one's 65% O and 35% Si.", "The structure's symmetry forbids piezoelectricity."]}, "run_times": {"this_property": ["r²SCAN DFPT Γ-point phonons, permittivity and Born charges with their ground state (20 atoms, 40 k-points, further k-points of its own for the field's response): 28 s on 16 vCPUs (AMD EPYC)."]}}